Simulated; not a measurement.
{"formula": "Cr2As", "space_group": "P-62m", "property": "optical response and colour of a metal", "method": {"name": "r²SCAN", "program": "dft", "known_error": "In our tests on 21 metals, its reflectance near 633 nm missed the measured one by 4 percentage points in the median, but by 19 to 28 in copper, TiN and AuAl₂, and in an earlier test by 38 in VN."}, "notes": ["The spectrum is that of independent particles, without local fields or spin–orbit coupling. The free electrons' damping isn't calculated, but taken as 0.1 eV. The transitions between bands are smeared by 0.1 eV, and their lifetimes, which would smooth peaks and dips, are left out.", "A reflectance is a flat surface's at normal incidence, and the colour is that of its mirror reflection in daylight. They and ε are means over polarisations. The film is free-standing and has that mean ε, and the sunlight is AM1.5G. The sphere is far smaller than the wavelength, and a value for a range is a mean over photon energy. The dip is the lowest clear local minimum from 390 to 750 nm, and its place is only rough.", "These are the figures of the magnetic order that is given, and can change much with that order. The plasma energy and colour can be far off if the moments are false.", "The lowest plasmon is taken as the first energy at which ε₁ rises through zero with an ε₂ under 2, or under 5 if that zero is sharp. The strongest peak of energy loss can lie far higher. Over 8 eV ε₁ often grazes zero, so the plasmon can be many eV wide, and another zero could have counted. Its energy hasn't been tested against measurement.", "The remaining notes are on the crystal's structure and ground state.", "A real form can lie above another if it is made at high pressure or temperature. DFT can also misrank two forms, as r²SCAN puts rutile above anatase, and hcp Co above bcc.", "r²SCAN puts the magnetic metals Cr, Fe and Co too low in energy beside many of their compounds, so one that has been made can seem unstable, most of all where that element is among its competing phases.", "r²SCAN can give a metal moments that are too large, or that the real one lacks, and can choose the wrong order.", "r²SCAN's large moments on Cr made several metals' volumes over 5% too large in our tests."], "caution": "The crystal's structure or ground state is in some doubt; see the notes after the results.", "values": {"unscreened_plasma_energy_of_free_electrons_eV": 2.99, "least_unscreened_plasma_energy_over_polarisations_eV": 1.57, "polarisation_of_plasmon_and_onset": "along c", "lowest_plasmon_eV": 19.68, "interband_onset_eV": null, "reflectance_percent": {"450 nm": 44, "550 nm": 45, "633 nm": 44, "650 nm": 44}, "permittivity_at_633_nm": {"ε1": 7.3, "ε2": 15}, "dip_in_reflectance": {"wavelength_nm": 490, "reflectance_percent": 42}, "interband_ε2": {"0.5 eV": 20, "0.75 eV": 24, "1 eV": 21, "1.25 eV": 21, "1.5 eV": 14, "2 eV": 14, "3 eV": 14, "5 eV": 8.9}, "colour_CIELAB": {"L*": 72, "a*": -1, "b*": 1, "C*": 1}, "sunlight_absorbed_by_an_opaque_piece_percent": 52, "daylight_through_a_10_nm_film_percent": 29, "width_of_hyperbolic_range_eV": 0.14, "absorption_of_a_small_sphere_in_water_um2_per_um3": {"400 to 700 nm": 13, "700 to 1350 nm": 6.2}, "mean_interband_ε2_from_800_to_2500_nm": 21}, "structure": {"cell": {"a": 6.504, "c": 3.744}, "sites": [["Cr", "3f", 0.4007, 0, 0], ["Cr", "3g", 0.7495, 0, 0.5], ["As", "1a", 0, 0, 0], ["As", "2d", "1/3", "2/3", 0.5]], "relaxed_in": "r²SCAN", "starting_structure": "a calculated one from the Materials Project"}, "ground_state": {"method": "r²SCAN", "program": "dft", "energy_above_hull_meV_per_atom": 89, "magnetic_order": "ferrimagnetic"}, "notes_on_the_results": {"notes": ["The free electrons' plasma energy is 2.99 eV (1.6 across c and 4.7 along c). The plasmon is given for light polarised along c, where the crystal conducts best. That polarisation's ε₁ first rises through zero at 1.57 eV, but with an ε₂ of 12 that is too damped to count as a plasmon. The lowest zero that is sharp, or has little loss, is the plasmon at 19.68 eV.", "Up to 8 eV, the mean ε₂ of the transitions between bands has a local peak of 24 at 0.8 eV. For light polarised along c, the ε₂ of the transitions between bands is already over 1 at 0.3 eV, the lowest energy that is looked at, so no onset is given. A clear window, in which it stays under 1 just above the plasmon, is looked for only where the plasmon lies under 5 eV.", "The absorption of a small sphere of it in water has no strong, clear peak between 0.5 and 5 eV, but rises to 43 μm² per μm³ by 5 eV. The sphere's plasmon needs ε₁ near −3.5 and a small ε₂.", "From 0.43 eV to 0.57 eV the crystal is hyperbolic: ε₁ is negative for one polarisation and positive for another, and in both larger in size than ε₂. The loss matters least at 0.49 eV, where ε is 24 + 23i across c and −57 + 35i along c. Its lower end is set by the positive ε₁, and just beyond it ε is 23 + 23i across c. Its upper end is set by the negative ε₁, and just beyond it ε is −35 + 35i along c.", "The remaining notes are on the crystal's structure and ground state.", "Another structure of this formula, a measured one (COD 9008330) in space group P4/nmm, lies 16 meV per atom below the crystal."]}, "run_times": {"this_property": ["r²SCAN single point with independent-particle optics (9 atoms, 832 k-points, 72 empty bands, spin-polarised): 49 min on 4 vCPUs (AMD EPYC)."]}}